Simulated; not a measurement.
{"material": "amorphous SiO₂/largely crystalline HfO₂ with an oxide layer of 50% Dy and 50% Ra", "family": "dipole layers between amorphous silica and largely crystalline hafnia", "design": {"dopant": "Dy", "codopant": "Ra", "share": 50}, "added_cations_1e14_per_cm2": {"Dy": 3.63, "Ra": 3.63}, "method": "Learned potentials made this structure. NEP89 quenched the two films, and PET-MAD relaxed them, and then, with every mass set to 25 u, melted the middle of the stack at 5000 K, held it at 3200 K for 4.5 ps, cooled it to 1400 K in 9 ps and then to 100 K, and relaxed it. r²SCAN in our DFT code at 500 eV (PAW, Γ point, dipole correction) then relaxed it for up to 12 steps, towards 0.12 eV/Å. Atoms tagged 0 stayed where the potentials put them, and those tagged 2 moved as one body. The undoped stacks' and crystalline oxides' values were calculated beforehand in our DFT code, with the same PAW files. A threshold shift is the vacuum step of a blank, which is the same stack with a layer of HfO₂, less this stack's. The learned potential is poor for open 4f shells, so it melted Y in place of Dy, and only the DFT relaxation tells the two apart. There Dy is trivalent, with its 4f electrons held in the core, so their levels are left out of the gap.", "check_against_measurements": "This method missed its check: for six elements, differences between mean shifts were 0.32 V off, where 0.25 was allowed and predicting no change gives 0.44. That supports a large change's direction, and not its size. The other quantities are unchecked. Measured with Dy alone, in other stacks: about −0.25 V from a 1 nm cap, of which an unknown share reached the interface (Van Elshocht et al., Journal of Vacuum Science and Technology B 27, 209, 2009). No measured shift was compared for Ra.", "limits": "There is no silicon channel, gate metal or fixed charge, and the layer was put at the interface by hand. The potentials have no explicit long-range electrostatics. PET-MAD's energies favour large dipoles more than r²SCAN's do, so it probably exaggerates differences between layers. The slab's free faces can set its gap. The melt's height is fixed by an assumed volume for each oxide, which the added thickness mostly repeats.", "note": "This is one small glass. Its step scatters from glass to glass by 0.6 to 1.2 V, depending on the layer, so only the mean of many is a prediction. A state's shares are as our DFT code divides it among the atoms, and another division would give other shares.", "caution": "Some of these results are doubtful; see the notes after them.", "zero_of_the_shifts": "The blank only adds HfO₂ to HfO₂, which should shift nothing, yet its vacuum step lies 0.26 ± 0.05 V from that of the stack with no layer, for an unknown cause. So the zero of these shifts is unsure by about that much, and those from the blank were mostly more negative than the measured ones.", "threshold_shift_of_all_cells_V": {"mean": -0.805, "standard_error": 0.084, "cells": 126, "mean_from_the_stack_with_no_layer": -0.534}, "r2SCAN": {"vacuum_step_hafnia_less_silica_eV": 0.066, "slab_gap_eV": 3.463, "highest_filled_state_shares": {"Si": 0.0, "O": 0.95, "Hf": 0.05, "Dy": 0.0, "Ra": 0.0}, "lowest_empty_state_shares": {"Si": 0.02, "O": 0.44, "Hf": 0.04, "Dy": 0.02, "Ra": 0.48}, "threshold_shift_V": -1.47, "largest_force_left_eV_per_angstrom": 0.177, "dopants": {"Dy": {"effective_coordination_number": 5.17, "oxygen_bond_angstrom": 2.254, "share_of_its_oxygens_on_Si": 0.25, "share_of_its_oxygens_on_Hf": 0.8}, "Ra": {"effective_coordination_number": 5.62, "oxygen_bond_angstrom": 2.718, "share_of_its_oxygens_on_Si": 0.0, "share_of_its_oxygens_on_Hf": 1.0}}, "Si_O_Si_bridges": 46, "oxygens_on_one_Si": 4, "O_O_bonds": 0}, "structure_from_the_learned_potentials": {"cell_angstrom": [10.5, 10.5, 30.0], "elements": "Si O Si O O Si Si O Si O O O O Si O Si O O O O Si O Si O O Si Si Si O O O O Si O O Si O O O Si O O O Si O Si O O O O O O O Si Si O O O O O O O Si Si Si O Si O O Si O O O Hf O O O Hf Hf O Hf O O O O O O O O O O Hf O O O Hf O O O Hf O O O O O Hf O O O Hf O Hf O Hf Hf O Hf O O O O O Hf Hf O Hf Hf O O O Hf O Hf Hf O O Hf O O O Hf O Hf Hf Dy O O O Ra O Ra O O O Dy Ra Dy Ra O Dy O O", "tags": "000011000110111111111010000111101010110101001101010011001110000000001100122111212212122122211111112122112221221221221211122211112212211221222111111111111111111111", "positions_angstrom": [[4.75, 7.036, 8.811], [2.42, 5.132, 6.066], [0.911, 1.338, 6.33], [9.968, 1.146, 5.561], [8.286, 0.933, 12.261], [7.277, 5.593, 9.443], [4.015, 5.354, 6.443], [6.361, 6.863, 9.021], [9.177, 10.267, 5.994], [10.055, 8.275, 9.712], [5.63, 0.883, 12.08], [8.077, 5.046, 8.164], [2.004, 3.856, 12.658], [4.264, 0.686, 11.191], [6.166, 4.549, 10.095], [9.824, 8.338, 11.315], [6.458, 5.928, 12.353], [8.22, 8.13, 11.695], [4.559, 0.736, 9.605], [2.073, 8.597, 9.904], [1.61, 4.653, 9.559], [4.184, 5.686, 8.052], [3.155, 8.296, 11.073], [8.884, 2.545, 8.276], [4.571, 6.675, 5.655], [6.017, 2.934, 6.418], [1.333, 4.062, 6.659], [6.99, 1.59, 11.542], [0.17, 7.176, 11.956], [5.396, 8.017, 15.106], [3.64, 9.77, 11.583], [9.097, 10.41, 7.634], [0.485, 3.439, 12.083], [2.568, 8.235, 5.674], [3.012, 4.455, 10.372], [8.727, 3.839, 7.303], [10.292, 9.746, 12.017], [7.02, 1.359, 9.948], [7.56, 3.459, 6.214], [8.038, 6.569, 12.146], [10.188, 4.301, 6.666], [7.006, 3.136, 12.072], [1.618, 2.688, 5.824], [0.97, 7.788, 9.027], [1.266, 6.2, 9.264], [9.795, 0.714, 11.652], [4.386, 8.223, 7.751], [0.241, 1.859, 12.272], [6.209, 0.022, 7.67], [9.751, 0.836, 10.07], [0.701, 8.116, 7.492], [10.209, 9.089, 5.474], [0.492, 3.911, 10.519], [3.292, 3.584, 11.693], [6.171, 10.5, 6.04], [0.667, 1.459, 7.93], [8.319, 5.784, 10.708], [4.63, 4.231, 12.349], [4.28, 7.405, 10.305], [5.818, 1.536, 5.579], [7.659, 10.104, 5.464], [1.819, 3.884, 8.18], [4.148, 8.184, 6.128], [5.887, 1.155, 8.78], [1.2, 8.951, 6.188], [4.926, 4.071, 6.026], [9.696, 1.158, 8.52], [5.078, 9.391, 5.539], [9.672, 2.909, 15.614], [6.116, 4.436, 11.699], [1.77, 10.483, 6.2], [5.759, 2.565, 7.989], [7.873, 2.991, 17.975], [4.305, 2.457, 24.111], [0.305, 9.461, 22.523], [6.756, 0.639, 20.881], [5.494, 2.586, 16.1], [6.902, 9.529, 19.531], [6.971, 7.707, 23.009], [1.779, 6.052, 18.69], [4.308, 5.956, 24.11], [3.162, 0.708, 24.533], [8.776, 9.716, 19.166], [5.604, 7.706, 24.481], [3.225, 7.554, 17.101], [0.307, 5.959, 22.523], [5.555, 9.46, 22.525], [1.38, 0.756, 20.87], [0.352, 4.207, 24.478], [8.081, 2.457, 22.72], [8.083, 5.958, 22.718], [2.928, 7.74, 19.177], [1.418, 4.064, 17.231], [6.22, 0.885, 18.57], [4.104, 5.956, 19.837], [6.074, 5.992, 20.22], [9.017, 1.94, 20.424], [10.024, 4.341, 19.498], [8.411, 4.207, 24.531], [9.92, 3.597, 17.566], [5.552, 2.458, 22.524], [3.163, 7.708, 24.532], [1.796, 4.066, 20.732], [6.828, 7.8, 20.753], [0.302, 2.456, 22.52], [9.557, 2.456, 24.108], [3.161, 4.208, 24.536], [6.79, 9.024, 17.498], [5.603, 4.206, 24.48], [9.559, 9.456, 24.111], [4.134, 0.034, 16.677], [9.556, 5.956, 24.108], [0.355, 0.708, 24.48], [9.01, 4.732, 14.82], [1.72, 4.208, 23.007], [2.833, 9.458, 22.721], [4.746, 1.761, 17.625], [5.555, 5.957, 22.523], [4.641, 8.849, 19.112], [2.939, 7.442, 12.43], [1.731, 7.646, 20.879], [8.413, 0.709, 24.535], [4.307, 9.458, 24.11], [6.97, 0.707, 23.01], [8.614, 6.373, 13.614], [0.484, 5.902, 20.336], [2.237, 5.77, 16.48], [6.976, 4.254, 20.823], [2.83, 2.458, 22.722], [2.834, 5.956, 22.721], [7.244, 2.452, 19.828], [5.603, 0.709, 24.482], [1.72, 0.707, 23.006], [4.928, 8.729, 16.885], [9.786, 7.28, 19.779], [8.082, 9.458, 22.727], [1.722, 7.707, 23.007], [5.21, 3.397, 18.965], [8.413, 7.705, 24.535], [0.354, 7.709, 24.479], [6.969, 4.207, 23.007], [8.789, 5.18, 16.768], [0.361, 2.454, 20.34], [3.22, 4.245, 18.911], [4.671, 6.718, 13.676], [0.133, 1.892, 18.385], [0.48, 6.08, 15.389], [1.619, 9.223, 18.703], [1.491, 0.564, 16.832], [7.161, 4.23, 14.88], [4.023, 0.582, 20.651], [6.638, 6.178, 18.368], [2.976, 2.172, 18.541], [3.348, 1.985, 11.524], [0.084, 9.351, 20.293], [8.97, 7.616, 17.342], [6.39, 4.5, 17.001], [7.561, 1.344, 15.439], [10.119, 4.347, 13.042], [1.235, 6.102, 13.38], [3.947, 4.853, 17.166], [3.076, 5.785, 14.643]]}, "structure_after_r2SCAN": {"cell_angstrom": [10.5, 10.5, 30.0], "elements": "Si O Si O O Si Si O Si O O O O Si O Si O O O O Si O Si O O Si Si Si O O O O Si O O Si O O O Si O O O Si O Si O O O O O O O Si Si O O O O O O O Si Si Si O Si O O Si O O O Hf O O O Hf Hf O Hf O O O O O O O O O O Hf O O O Hf O O O Hf O O O O O Hf O O O Hf O Hf O Hf Hf O Hf O O O O O Hf Hf O Hf Hf O O O Hf O Hf Hf O O Hf O O O Hf O Hf Hf Dy O O O Ra O Ra O O O Dy Ra Dy Ra O Dy O O", "tags": "000011000110111111111010000111101010110101001101010011001110000000001100122111212212122122211111112122112221221221221211122211112212211221222111111111111111111111", "positions_angstrom": [[4.75, 7.036, 8.811], [2.42, 5.132, 6.066], [0.911, 1.338, 6.33], [9.968, 1.146, 5.561], [8.234, 0.945, 12.238], [7.243, 5.57, 9.425], [4.015, 5.354, 6.443], [6.361, 6.863, 9.021], [9.177, 10.267, 5.994], [10.065, 8.316, 9.695], [5.571, 0.899, 12.052], [8.077, 5.046, 8.164], [1.921, 3.828, 12.653], [4.213, 0.644, 11.174], [6.119, 4.516, 10.027], [9.808, 8.341, 11.302], [6.34, 5.969, 12.204], [8.186, 8.144, 11.604], [4.547, 0.726, 9.585], [2.096, 8.496, 9.943], [1.542, 4.647, 9.568], [4.184, 5.686, 8.052], [3.168, 8.182, 11.159], [8.884, 2.545, 8.276], [4.571, 6.675, 5.655], [6.017, 2.934, 6.418], [1.333, 4.062, 6.659], [6.938, 1.611, 11.561], [0.182, 7.199, 11.93], [5.033, 7.937, 15.256], [3.615, 9.715, 11.576], [9.097, 10.41, 7.634], [0.376, 3.455, 12.12], [2.568, 8.235, 5.674], [2.939, 4.428, 10.37], [8.727, 3.839, 7.303], [10.23, 9.753, 12.035], [6.999, 1.39, 9.951], [7.56, 3.459, 6.214], [7.92, 6.6, 12.048], [10.188, 4.301, 6.666], [6.958, 3.178, 12.049], [1.618, 2.688, 5.824], [0.97, 7.788, 9.027], [1.183, 6.173, 9.197], [9.734, 0.718, 11.65], [4.386, 8.223, 7.751], [0.197, 1.858, 12.248], [6.209, 0.022, 7.67], [9.737, 0.822, 10.059], [0.701, 8.116, 7.492], [10.209, 9.089, 5.474], [0.411, 3.94, 10.54], [3.199, 3.535, 11.684], [6.171, 10.5, 6.04], [0.667, 1.459, 7.93], [8.287, 5.771, 10.666], [4.562, 4.167, 12.305], [4.29, 7.367, 10.298], [5.818, 1.536, 5.579], [7.659, 10.104, 5.464], [1.819, 3.884, 8.18], [4.148, 8.184, 6.128], [5.887, 1.155, 8.78], [1.2, 8.951, 6.188], [4.926, 4.071, 6.026], [9.696, 1.158, 8.52], [5.078, 9.391, 5.539], [8.968, 2.945, 15.571], [6.027, 4.446, 11.636], [1.77, 10.483, 6.2], [5.759, 2.565, 7.989], [7.429, 2.997, 18.1], [3.814, 2.357, 24.168], [-0.186, 9.361, 22.58], [6.276, 0.558, 20.93], [5.349, 2.528, 16.201], [6.406, 9.438, 19.644], [6.48, 7.607, 23.065], [1.384, 5.901, 18.749], [3.817, 5.856, 24.167], [2.671, 0.608, 24.59], [8.285, 9.631, 19.269], [5.113, 7.606, 24.537], [2.833, 7.446, 17.181], [-0.184, 5.859, 22.579], [5.065, 9.36, 22.581], [0.884, 0.649, 20.892], [-0.139, 4.107, 24.534], [7.59, 2.357, 22.776], [7.593, 5.857, 22.774], [2.476, 7.652, 19.225], [0.896, 3.978, 17.114], [5.767, 0.864, 18.594], [3.678, 5.881, 19.928], [5.637, 5.914, 20.299], [8.543, 1.858, 20.477], [9.633, 4.244, 19.489], [7.921, 4.107, 24.587], [9.48, 3.552, 17.557], [5.062, 2.358, 22.581], [2.672, 7.608, 24.589], [1.344, 3.95, 20.794], [6.363, 7.714, 20.841], [-0.189, 2.356, 22.577], [9.066, 2.356, 24.164], [2.67, 4.108, 24.592], [6.337, 8.991, 17.593], [5.112, 4.106, 24.537], [9.069, 9.356, 24.168], [3.759, 0.036, 16.734], [9.065, 5.856, 24.164], [-0.136, 0.608, 24.536], [8.548, 4.795, 14.817], [1.229, 4.107, 23.064], [2.342, 9.358, 22.777], [4.324, 1.802, 17.64], [5.065, 5.857, 22.58], [4.18, 8.779, 19.192], [2.992, 7.289, 12.487], [1.269, 7.539, 20.927], [7.923, 0.609, 24.592], [3.816, 9.358, 24.166], [6.479, 0.607, 23.066], [8.514, 6.382, 13.492], [0.053, 5.801, 20.39], [1.878, 5.644, 16.54], [6.55, 4.187, 20.906], [2.34, 2.358, 22.779], [2.343, 5.856, 22.777], [6.752, 2.388, 19.93], [5.112, 0.609, 24.539], [1.229, 0.607, 23.062], [4.482, 8.698, 16.975], [9.336, 7.154, 19.849], [7.591, 9.358, 22.783], [1.231, 7.607, 23.063], [4.735, 3.262, 19.191], [7.922, 7.604, 24.591], [-0.137, 7.609, 24.535], [6.478, 4.107, 23.063], [8.392, 5.169, 16.758], [-0.124, 2.331, 20.333], [2.816, 4.146, 19.084], [4.726, 6.313, 14.012], [-0.409, 1.783, 18.345], [0.183, 6.106, 15.391], [1.117, 9.069, 18.716], [1.126, 0.451, 16.877], [6.512, 5.015, 14.869], [3.556, 0.6, 20.733], [6.202, 6.117, 18.456], [2.507, 2.113, 18.555], [3.265, 1.936, 11.491], [-0.362, 9.243, 20.342], [8.584, 7.588, 17.437], [6.063, 4.496, 17.034], [7.356, 0.911, 16.302], [10.001, 4.308, 13.12], [1.094, 6.062, 13.446], [3.534, 4.613, 17.279], [2.837, 5.644, 14.761]]}, "notes_on_the_results": {"known_limit": "Where our DFT code holds a lanthanide's 4f shell in the core, it uses pslibrary's PAW files with an added f projector. That projector was set by agreement with VASP, so a repeat in VASP isn't wholly independent. "}, "run_times": ["melt and quench of 2 cells with the learned potential PET-MAD, 64 runs (162 atoms): 3,016 to 5,166 s each on 4 vCPUs (AMD EPYC, Intel Xeon).", "r²SCAN relaxation in our DFT code, 126 runs (162 atoms): 286 to 3,027 s each on 16 vCPUs (AMD EPYC, Intel Xeon).", "HSE06 single point in our DFT code, 4 runs (162 atoms): 567 to 840 s each on 16 vCPUs (AMD EPYC)."]}